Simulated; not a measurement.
{"formula": "Pr2Fe2O3Se2", "space_group": "I4/mmm", "property": "electric field gradients and quadrupole couplings", "method": {"name": "r²SCAN", "program": "our DFT code", "known_error": "In our tests on 74 crystals, none a known magnet or with a U, 83 quadrupole couplings lay typically 10% from the measured ones, but small ones can be far off, and in four salts with nearly degenerate d orbitals Fe's Mössbauer splittings were mostly 1.6 to 3 times too large."}, "notes": ["The gradients are for atoms at rest. Vzz is the tensor's principal value of largest size. A coupling is the size of eQVzz/h, for the isotope's tabulated quadrupole moment Q (Stone, IAEA, INDC(NDS)-0833, 2021). A site's number counts its element's sites in the structure's order.", "Any hyperfine field from the 4f moments of Pr is left out.", "The remaining notes are on the crystal's structure and ground state.", "Pr is calculated as trivalent, with its 4f electrons held in the core, so their moment and levels are left out. Its PAW file is pslibrary's, regenerated with an added f projector that was set by agreement with VASP.", "Pr's filled 4f level can really lie above the anions' bands, and narrow the gap greatly.", "r²SCAN can choose the wrong magnetic order, or give one to a crystal that really has none.", "r²SCAN puts the magnetic metals Cr, Fe and Co too low in energy beside many of their compounds, so this crystal's energy above the hull may be too high."], "caution": "The crystal's structure or ground state is in some doubt; see the notes after the results.", "structure": {"cell": {"a": 4.044, "c": 18.796}, "sites": [["Pr", "4e", 0, 0, 0.1853], ["Fe", "4c", 0, 0.5, 0], ["O", "2a", 0, 0, 0], ["O", "4d", 0, 0.5, 0.25], ["Se", "4e", 0, 0, 0.404]], "relaxed_in": "r²SCAN", "starting_structure": "a calculated one from the Materials Project"}, "values": {"sites": {"Pr": {"Vzz_1e21_V_per_m2": null}, "Fe": {"Vzz_1e21_V_per_m2": 8.47, "asymmetry": 0.3}, "O1": {"Vzz_1e21_V_per_m2": -4.95, "asymmetry": 0.1, "Vzz_axis": "along c", "isotope": "17O", "quadrupole_coupling_size_MHz": 3.06, "highest_NQR_line_MHz": 0.917}, "O2": {"Vzz_1e21_V_per_m2": 0.77, "asymmetry": 0.0, "Vzz_axis": "along c", "isotope": "17O", "quadrupole_coupling_size_MHz": 0.478, "highest_NQR_line_MHz": 0.143}, "Se": {"Vzz_1e21_V_per_m2": -3.77, "asymmetry": 0.0}}}, "ground_state": {"method": "r²SCAN", "program": "our DFT code", "energy_above_hull_meV_per_atom": 43, "magnetic_order_without_4f_moments": "antiferromagnetic"}, "notes_on_the_results": {"notes": ["In 10²¹ V/m², Vzz comes out as +9.53 (asymmetry 0.00) at Pr. That isn't given as a value, since the 4f electrons are frozen as a round shell, which leaves out their own gradient.", "By Löwdin's projections, O1's p orbital along the axis of Vzz holds 1.80 electrons, and the two across it 1.70 each on average; O2's p orbital along the axis of Vzz holds 1.66 electrons, and the two across it 1.65 each on average. These counts move charge from anions to cations, so they compare only between sites with like neighbours, and to about 0.03 electron. In our tests an imbalance of under 0.2 electron followed the gradient poorly.", "The gradients are those of the magnetic state, whose order, uneven filling of the orbitals or slight distortion can give a site a gradient or an asymmetry that the structure's symmetry forbids. Where it makes a site's atoms differ, the largest is given. Vzz runs from −3.77 to −1.48 at Se. An NQR line leaves out the hyperfine field of that order, which would split it.", "The remaining notes are on the crystal's structure and ground state.", "Without a U, the gap in r²SCAN of a compound with moments on an open d shell can be several times too narrow."]}, "run_times": {"this_property": ["Our DFT code, r²SCAN single point with electric field gradients (36 atoms, 98 k-points, spin-polarised): 74 s on 16 vCPUs (AMD EPYC).", "Our DFT code, r²SCAN single point (36 atoms, 98 k-points, spin-polarised): 1.8 min on 16 vCPUs (AMD EPYC).", "Together these used 48 vCPU-minutes."]}}